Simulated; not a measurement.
{"formula": "CoNi2Zn8", "space_group": "Immm", "property": "orbital make-up of the electronic states", "method": {"name": "r²SCAN, with Löwdin's projections of the states", "program": "our DFT code", "known_error": "In our tests on 61 crystals, our DFT code and VASP agreed within 0.05 eV on a centre and 1 point on a share nine times in ten, but another choice of orbitals often changes a share by 10 to 60% of itself, and typically moves a centre by 0.1 eV, or by 0.3 for an early metal's d and 0.7 for a metal's p."}, "notes": ["Our DFT code projects the states on free atoms' orbitals, made orthogonal by Löwdin's method, and our own script averages over energy, so counts and shares are approximate.", "A shell's centre is the mean energy of the middle 80% of its filled states, over all its element's atoms, and its marks are the means around their 10% and 90% points. Its count includes its share of the bonds, so a formally empty shell has one too.", "In our tests against measurement (in arXiv:1505.05245 and arXiv:2007.11150), r²SCAN put the d states of Zn and Cd 1.6 to 3.2 eV too high.", "Energies are from the Fermi level, and states are counted down to −12 eV, or −17 for Zn 3d. A shell may have gaps between its marks, so its centre is a mean and needn't be a level. Weight in a distant band can pull a mark far out, and the centre too.", "Densities of states are of both spins, and are converged to about 5%, except beside narrow peaks and in dips. Those at the Fermi level are averaged over about 0.1 eV, so beside a steep edge they take in its tail.", "The remaining notes are on the crystal's structure and ground state.", "r²SCAN puts the magnetic metals Cr, Fe and Co too low in energy beside many of their compounds, so one that has been made can seem unstable, most of all where that element is among its competing phases.", "r²SCAN can give a metal moments that are too large, or that the real one lacks, and can choose the wrong order."], "caution": "Some of these results are doubtful; see the notes after them.", "values": {"filled_shells": {"Co 3d": {"electrons_per_atom": 8.1, "centre_eV": -2.1, "lower_mark_eV": -3.8, "upper_mark_eV": -0.8}, "Ni 3d": {"electrons_per_atom": 9.1, "centre_eV": -1.76, "lower_mark_eV": -3.2, "upper_mark_eV": -1.0}, "Zn 3d": {"electrons_per_atom": 10.0, "centre_eV": -7.62, "lower_mark_eV": -8.3, "upper_mark_eV": -7.0}}, "states_at_the_fermi_level_per_eV_per_atom": 0.25, "mean_states_per_eV_per_atom_in_ranges_from_the_fermi_level": {"−1.5 to 0 eV": 0.74, "−0.3 to 0 eV": 0.3, "0 to 0.3 eV": 0.26, "0 to 1.5 eV": 0.29}, "shares_at_the_fermi_level_percent": {"Ni 3d": 23, "Co 3d": 18, "Zn 3d": 2, "the rest": 57}, "states_at_the_fermi_level_per_eV_per_atom_of_its_element": {"Co 3d": 0.49, "Ni 3d": 0.32, "Zn 3d": 0.006}}, "structure": {"cell": {"a": 3.953, "b": 6.491, "c": 11.065}, "sites": [["Co", "2a", 0, 0, 0], ["Ni", "4i", 0, 0, 0.2936], ["Zn", "4h", 0, 0.1915, 0.5], ["Zn", "4j", 0.5, 0, 0.1494], ["Zn", "8l", 0, 0.292, 0.1483]], "relaxed_in": "r²SCAN", "starting_structure": "a calculated one from the Alexandria database"}, "ground_state": {"method": "r²SCAN", "program": "our DFT code", "energy_above_hull_meV_per_atom": 58, "magnetic_order": "antiferromagnetic"}, "repeats": [{"of": "the analysis of the shells", "report": ["Our own script projected VASP's r²SCAN states of our DFT code's structure on free atoms' orbitals, made orthogonal by Löwdin's method, so counts and shares are approximate.", "Filled states per atom, of the shells that this analysis covers, with their centre, and in brackets their mean energies around the 10% and the 90% mark: Co 3d, 8.1 electrons at −2.10 eV (−3.77 to −0.80); Ni 3d, 9.1 electrons at −1.75 eV (−3.15 to −0.98); Zn 3d, 10.0 electrons at −7.62 eV (−8.26 to −7.00).", "Energies are from the Fermi level, and states are counted down to −12 eV, or −17 for Zn 3d. A shell may have gaps between its marks, and a little weight in a distant band can pull either one far out."]}, {"of": "the analysis of the Fermi level", "report": ["Our own script projected VASP's r²SCAN states of our DFT code's structure on free atoms' orbitals, made orthogonal by Löwdin's method, so counts and shares are approximate.", "States at the Fermi level, per eV and per atom of each element: Co 3d 0.455, Ni 3d 0.307 and Zn 3d 0.005. So the states there are 17% Co 3d, 24% Ni 3d, 2% Zn 3d and 57% in other orbitals.", "All the states, of both spins, per eV and atom: 0.237 at the Fermi level. Below it they average 0.302 over 0.3 eV and 0.742 over 1.5 eV, and above it 0.261 and 0.293.", "Within 1.5 eV of the Fermi level, and averaged over about 0.1 eV, that density is highest (1.89) at the lower end of that range. It is lowest (0.24) at the Fermi level."]}], "notes_on_the_results": {"notes": ["Within 1.5 eV of the Fermi level the density of states, per eV and atom and averaged over about 0.1 eV, is highest (1.88) at the lower end of that range. Within 1.5 eV of the Fermi level it is lowest (0.24) at +0.05 eV.", "The rest of the states lies in shells that aren't named, such as most elements' outer s, or in no orbital, as between the atoms. At the Fermi level it is so large that the named shells are a poor description. Most metals' empty p shells aren't projected on, so their neighbours' counts and shares take in part of that weight."]}, "run_times": {"this_property": ["Our DFT code, r²SCAN single point with density of states (22 atoms, 10×10×10 k-mesh, 18×18×18 k-mesh for the density of states, spin-polarised): 11 min on 16 vCPUs (AMD EPYC)."]}}